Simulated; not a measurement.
{"formula": "La4GaSbO", "space_group": "Cmcm", "property": "Mössbauer parameters", "of": {"nucleus": "121Sb"}, "method": {"name": "r²SCAN+rVV10", "program": "dft", "known_error": "In our tests its isomer shifts missed 16 measured ones by 0.5 mm/s on average, and its quadrupole couplings missed 83 measured ones of various elements, three of them Sb's, by 10% in the median."}, "notes": ["The parameters are for atoms at rest. Velocities are for the γ ray of 37.13 keV. The coupling is eQVzz, for the ground level's tabulated quadrupole moment Q of −543 mb (Stone, IAEA, INDC(NDS)-0833, 2021).", "The hyperfine field rests on the calculated magnetic order, leaves out its orbital and dipolar parts, and isn't given as a value. At Sb in Pd₂MnSb it was 15% too large (Phys. Rev. C 13, OSTI 7362589).", "The isomer shift is against InSb, from the density at the nucleus by a straight line that is fitted to the measured shifts of 16 sites. In our tests that line put InSb itself at +0.47 mm/s, and not at zero. How well it ranks similar crystals hasn't been tested.", "Spin–orbit coupling is left out, which can move the gradients at and beside Sb. In our tests it moved some heavy elements' by next to nothing, and Bi's in Bi₂Se₃ by over half.", "The gradients are those of the magnetic state, whose order, uneven filling of the orbitals or slight distortion can give a site a gradient or an asymmetry that the structure's symmetry forbids.", "The remaining notes are on the crystal's structure and ground state.", "r²SCAN+rVV10 can give a metal moments that are too large, or that the real one lacks, and can choose the wrong order."], "caution": "The crystal's structure or ground state is in some doubt; see the notes after the results.", "structure": {"cell": {"a": 6.701, "b": 17.756, "c": 6.661}, "sites": [["La", "4c", 0, 0.0589, 0.25], ["La", "4c", 0, 0.4242, 0.25], ["La", "8d", 0.25, 0.25, 0], ["Ga", "4c", 0, 0.8819, 0.25], ["Sb", "4c", 0, 0.6125, 0.25], ["O", "4c", 0, 0.2915, 0.25]], "relaxed_in": "r²SCAN+rVV10", "starting_structure": "a calculated one from the Alexandria database"}, "values": {"sites": {"Sb": {"isomer_shift_mm_per_s": 1.43, "quadrupole_coupling_mm_per_s": -2.52, "Vzz_1e21_V_per_m2": 5.76, "asymmetry": 0.13, "Vzz_axis": "along a", "contact_hyperfine_field_T": null}}}, "ground_state": {"method": "r²SCAN+rVV10", "program": "dft", "energy_above_hull_meV_per_atom": 65, "magnetic_order": "ferromagnetic", "kind_of_order_is_decided_in_this_method": false}, "notes_on_the_results": {"notes": ["At Sb the calculation gives a contact hyperfine field of −1.0 T, counted as positive along the crystal's net spin moment.", "By Löwdin's projections, Sb's valence shell holds 1.52 s and 3.84 p electrons, of which the p orbital along the axis of Vzz holds 1.26 electrons, and the two across it 1.29 each on average. These counts move charge from anions to cations, so they compare only between sites with like neighbours, and to about 0.03 electron. In our tests an imbalance of under 0.2 electron followed the gradient poorly. In a few test crystals an s electron was worth about −19 mm/s of shift, and a p electron +1.", "The remaining notes are on the crystal's structure and ground state.", "The crystal's relaxation moved far from the starting structure.", "The magnetic order is undecided, since the lowest states are too close to rank with confidence."]}, "run_times": {"this_property": ["r²SCAN+rVV10 single point with electric field gradients, 2 runs (14 atoms, spin-polarised): 77 s (216 k-points) and 2.1 min (480 k-points) on 16 vCPUs (Intel Xeon).", "r²SCAN+rVV10 single point (14 atoms, 240 k-points, spin-polarised): 93 s on 16 vCPUs (Intel Xeon).", "Together these used 80 vCPU-minutes."]}}